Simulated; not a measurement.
{"formula": "Cu2ZnSnS4", "space_group": "I-4", "property": "the gap and the moments in a hybrid functional", "method": {"name": "a hybrid functional, starting from the crystal as relaxed in r²SCAN", "program": "dft", "settings": {"hybrid": "r2SCANh"}, "run_in": "r²SCANh", "as_run": ["The DFT code calculated the crystal as relaxed in r²SCAN, with no atom moved, in r²SCANh, which has 10% exact exchange at every range, with the rest of exchange and correlation from r²SCAN."], "in_general": "Bands and any moments are made self-consistent in the hybrid from the ground state's magnetic order, with atoms held and without spin–orbit coupling. The less a crystal screens, the more exact exchange it needs. In our tests against 125 nonmagnetic solids' measured gaps, HSE06 was mostly nearer where PBE0 gave under 5 eV, which averaged 0.5 too wide. PBE0 was nearer above. Beyond 6.5 eV both fell short. The DFT code gives the levels and the moments, and our own scripts find the band edges among them."}, "notes": ["The DFT code calculated the crystal as relaxed in r²SCAN, with no atom moved, in r²SCANh, which has 10% exact exchange at every range, with the rest of exchange and correlation from r²SCAN."], "values": {"band_gap_by_r²SCANh_in_eV": 1.13}, "structure": {"cell": {"a": 5.414, "c": 10.823}, "sites": [["Cu", "2a", 0, 0, 0], ["Cu", "2c", 0, 0.5, 0.25], ["Zn", "2b", 0, 0, 0.5], ["Sn", "2d", 0, 0.5, 0.75], ["S", "8g", 0.2422, 0.2642, 0.3791]], "relaxed_in": "r²SCAN", "starting_structure": "a measured one from the Crystallography Open Database"}, "notes_on_the_results": {"notes": ["Band gap (r²SCANh): 1.13 eV, direct, at Γ. r²SCAN's own gap is 0.48 eV, and direct."]}, "run_times": {"this_calculation": ["r²SCANh single point (8 atoms, 5×5×5 k-mesh): 23 s on 16 vCPUs (Intel Xeon).", "r²SCANh single point with band energies (8 atoms, 5×5×5 k-mesh, bands at 1 k-point): 31 s on 16 vCPUs (AMD EPYC).", "Together these used 14 vCPU-minutes."]}}